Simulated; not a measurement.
{"series": "Single impacts of an atom at 5 eV on a monolayer of WSe₂, along the normal, aimed at point 1 of an evenly scattered sequence", "what_changes": "the projectile", "about": "These values are gathered from the members' own records, and the series may have further members that aren't given here. A pair of members is compared in the methods that have both. The methods disagree on it if two put it in opposite orders, each by more than any stated margin, and it's otherwise too close to tell if one is within that margin. Signs are counted likewise. A percentage is null where the mean size is within the margin. Agreement between methods doesn't show that they're right.", "quantities": [{"quantity": "the share of its energy that the projectile takes away, in %", "methods_and_checks": ["Each value is from one trajectory of a neutral atom into a slab at rest, by Born–Oppenheimer dynamics in VASP in the functional that is named. It hasn't been checked against measurements. The periodic cells are small, which can change what leaves and the damage. Such cells were tested against much larger ones with Ar, on a learned potential. Where either cell lost an atom off its top, both lost as many in about 70%. The counts of broken bonds differed by 28% of their mean. Bonds are judged by distance."], "members": [{"member": "H", "note": "In r²SCAN: The H is reflected, and keeps 4.82 eV (96.5% of its energy). Nothing else leaves within 95 fs. No bond is left broken or new. Its own record lists a doubt.", "r²SCAN": 96.5}, {"member": "O", "note": "Nothing else leaves within 160 fs. No bond is left broken or new. Its own record lists a doubt."}]}, {"quantity": "the projectile's greatest depth beneath the host's highest atom, in Å", "methods_and_checks": ["Each value is from one trajectory of a neutral atom into a slab at rest, by Born–Oppenheimer dynamics in VASP in the functional that is named. It hasn't been checked against measurements."], "members": [{"member": "H", "note": "Its own record lists a doubt.", "r²SCAN": -0.86}, {"member": "O", "note": "Its own record lists a doubt.", "r²SCAN": -1.16}]}, {"quantity": "the greatest kinetic energy of any of the slab's atoms, in eV", "methods_and_checks": ["Each value is from one trajectory of a neutral atom into a slab at rest, by Born–Oppenheimer dynamics in VASP in the functional that is named. It hasn't been checked against measurements."], "members": [{"member": "H", "note": "Its own record lists a doubt.", "r²SCAN": 0.13}, {"member": "O", "note": "Its own record lists a doubt.", "r²SCAN": 3.2}]}, {"quantity": "the potential energy at the step with the greatest force on the projectile, in eV", "methods_and_checks": ["Single points in VASP on structures from one r²SCAN trajectory for each member, counted from the slab at rest and the projectile far away. All the methods share those structures, and what an impact leaves is partly chance, so their agreement doesn't make a jump between members a trend. No such energy has been checked against a measurement."], "members": [{"member": "H", "note": "Its own record lists a doubt.", "r²SCAN": 3.63, "r²SCAN+rVV10": 3.6, "PBEsol": 3.57, "RPBE": 3.9}, {"member": "O", "note": "Its own record lists a doubt.", "r²SCAN": 3.64, "r²SCAN+rVV10": 3.57, "PBEsol": 3.04, "RPBE": 4.12}], "agreement": {"margin": 0.2, "all methods": {"on_each_member's_sign": {"agree": 2, "disagree": 0}, "on_each_pair's_order": {"agree": 0, "disagree": 1}}, "r²SCAN+rVV10 against r²SCAN": {"on_each_member's_sign": {"agree": 2, "disagree": 0}, "on_each_pair's_order": {"agree": 0, "disagree": 0, "too_close_to_tell": 1}, "mean_difference": -0.05, "mean_absolute_difference_as_percent_of_the_mean_size": 1.4, "mean_absolute_difference_in_changes_between_members_as_percent_of_their_mean_size": null}, "PBEsol against r²SCAN": {"on_each_member's_sign": {"agree": 2, "disagree": 0}, "on_each_pair's_order": {"agree": 0, "disagree": 0, "too_close_to_tell": 1}, "mean_difference": -0.33, "mean_absolute_difference_as_percent_of_the_mean_size": 9.1, "mean_absolute_difference_in_changes_between_members_as_percent_of_their_mean_size": null}, "RPBE against r²SCAN": {"on_each_member's_sign": {"agree": 2, "disagree": 0}, "on_each_pair's_order": {"agree": 0, "disagree": 0, "too_close_to_tell": 1}, "mean_difference": 0.375, "mean_absolute_difference_as_percent_of_the_mean_size": 10.3, "mean_absolute_difference_in_changes_between_members_as_percent_of_their_mean_size": null}}}]}